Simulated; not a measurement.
{"formula": "SrReO3", "space_group": "C2/m", "property": "relaxed structure and formation energy", "method": {"name": "r²SCAN", "program": "our DFT code", "known_error": "On oxides and halides in our tests, it missed measured formation enthalpies by 0.07 eV per atom and volumes by 1% on average. Its competing phases and elements may have used any of our builds. Put on one zero, their energies agreed within 0.13 meV per atom in nine of ten, but about one magnetic run in fifty ended in another state."}, "notes": ["A learned potential took the relaxation's first steps, and DFT finished it. No distortion of lower symmetry was looked for, except any that an order of spins or orbitals brings, so the crystal may be unstable against one.", "The values with spin–orbit coupling rest on a further run, with no atom moved. All the others leave it out. In our tests on six compounds, our DFT code and VASP differed by 0.01 eV per atom on average in the coupling's effect on the formation energy.", "The hull is built from a list of measured and predicted phases of these elements, in the same method. Most of those were relaxed by a learned potential and then loosely by DFT, which in a few left the potential's cell as it was.", "In our tests the cohesive energies of 22 transition metals missed by 0.4 eV per atom on average, and a compound carries its elements' errors in proportion.", "A label such as O1 counts that element's sites, in the structure's order.", "The formation energy is relative to fcc Sr (ferromagnetic in r²SCAN, unlike the real metal; the moments lower that metal by about 8 meV per Sr atom), hcp Re and O₂ molecules."], "structure": {"cell": {"a": 12.711, "b": 5.758, "c": 4.3, "beta": 103.45}, "sites": [["Sr", "4i", 0.1593, 0, 0.2036], ["Re", "4i", 0.4338, 0, 0.2721], ["O", "4g", 0, 0.2854, 0], ["O", "8j", 0.1585, 0.2625, 0.688]], "relaxed_in": "r²SCAN", "before_relaxation": {"source": "a guess, made by putting other elements into another crystal's structure, and relaxing or resizing it with learned potentials", "space_group": "C2/m", "cell": {"a": 12.716, "b": 5.723, "c": 4.298, "beta": 103.04}, "sites": [["Sr", "4i", 0.1598, 0, 0.2128], ["Re", "4i", 0.4345, 0, 0.2697], ["O", "4g", 0, 0.284, 0], ["O", "8j", 0.159, 0.2621, 0.6923]]}}, "values": {"formation_energy_eV_per_atom": -2.375, "energy_above_hull_meV_per_atom": 0, "cohesive_energy_eV_per_atom": 5.95, "band_gap_eV": 0.91, "gap_is_direct": true, "least_direct_gap_eV": 0.91, "density_g_per_cm3": 6.98, "volume_Å3_per_atom": 15.31, "magnetic_order": "none", "formation_energy_with_spin_orbit_eV_per_atom": -2.361, "band_gap_with_spin_orbit_eV": 0.88, "least_direct_gap_with_spin_orbit_eV": 0.88, "dimensions_of_bonding": 3, "is_polar": false, "nearest_neighbours_Å": {"Re–O": 1.84, "Sr–O": 2.58}, "neighbours": {"Sr": "8 O at 2.58 to 2.68 Å [SrO₈ cube]", "Re": "4 O (2 at 1.84 and 2 at 2.02 Å) and 1 Re at 2.27 Å [ReO₄, all to one side, with angles of 76, 88, 96 and 151°]", "O1": "2 Re at 2.02 Å (104° apart) and 2 Sr at 2.60 Å", "O2": "1 Re at 1.84 Å and 3 Sr (1 at 2.58, 1 at 2.64 and 1 at 2.68 Å)"}, "shortest_distances_of_other_pairs_Å": {"Sr–Re": 3.43}, "lowest_mixture_of_other_formulas": [{"formula": "Sr7Re4O19", "space_group": "P-1", "share_of_atoms": 0.667, "formation_energy_eV_per_atom": -2.568, "structure_is_from": "the Materials Project"}, {"formula": "SrReO4", "space_group": "I4_1/a", "share_of_atoms": 0.267, "formation_energy_eV_per_atom": -2.367, "structure_is_from": "OQMD"}, {"formula": "Re", "share_of_atoms": 0.067}], "energy_above_that_mixture_meV_per_atom": -32}, "notes_on_the_results": {"notes": ["Through its 8 O, Sr shares edges with 7 Sr and 3 Re, and corners with 4 Re. Through its 4 O, Re shares edges with 3 Sr and 1 Re, and corners with 4 Sr.", "Another structure of this formula, one built by analogy with a form of SrMnO₃, in space group C222_1, lies 106 meV per atom above the crystal.", "The relaxed crystal is itself among the listed phases, one built by analogy with a form of SrOsO₃.", "No lower state came from starting with parallel or opposed spins.", "The band gap is direct, at the zone-boundary point k = (0, 0, 0.5). Here k is in the reciprocal axes of the conventional cell.", "At its size, the gap in r²SCAN is typically 20 to 40% too narrow, by our tests, and can be under half the real one."]}, "run_times": {"relaxation_and_ground_state": ["The learned potential PET-MAD, first guess at the structure, which DFT may not use (10 atoms): 12 s on 4 vCPUs (Intel Xeon).", "Our DFT code, r²SCAN single point, 6 runs (10 atoms): from 11 s (75 k-points) to 34 s (128 k-points, spin-polarised, light settings) on 4 vCPUs (Intel Xeon), summing to 2.1 min.", "Our DFT code, r²SCAN relaxation (10 atoms, 128 k-points, 7 steps): 12 s on 16 vCPUs (Intel Xeon).", "Our DFT code, r²SCAN single point with band energies (10 atoms, 144 k-points, bands at 249 k-points): 4 s on 16 vCPUs (Intel Xeon).", "Our DFT code, r²SCAN single point with band energies, 2 runs (10 atoms, 144 k-points): 18 s (bands at 30 k-points) and 21 s (bands at 33 k-points) on 4 vCPUs (Intel Xeon).", "Our DFT code, r²SCAN+SOC single point with band energies (10 atoms, 75 k-points, bands at 10 k-points): 7 s on 16 vCPUs (Intel Xeon).", "Together these used 18 vCPU-minutes."]}}